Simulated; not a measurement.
{"formula": "Nb2Cr4Si5", "space_group": "Ibam", "property": "a calculation that gave no result", "of": {"calculation": "magnetocrystalline anisotropy", "settings": {"functional": "r2SCAN", "self-consistent": false}}, "method": {"name": "magnetocrystalline anisotropy, for the crystal as relaxed in r²SCAN", "program": "dft"}, "notes": ["The remaining notes are on the crystal's structure and ground state.", "r²SCAN can give a metal moments that are too large, or that the real one lacks, and can choose the wrong order."], "caution": "The crystal's structure or ground state is in some doubt; see the notes after the results.", "structure": {"cell": {"a": 7.502, "b": 15.818, "c": 4.86}, "sites": [["Nb", "8j", 0.1211, 0.1423, 0], ["Cr", "8g", 0, 0.3085, 0.25], ["Cr", "8j", 0.2445, 0.4388, 0], ["Si", "4a", 0, 0, 0.25], ["Si", "8j", 0.0786, 0.564, 0], ["Si", "8j", 0.2065, 0.7876, 0]], "relaxed_in": "r²SCAN", "starting_structure": "a calculated one from the Materials Project"}, "ground_state": {"method": "r²SCAN", "program": "dft", "energy_above_hull_meV_per_atom": 0, "magnetic_order": "antiferromagnetic"}, "notes_on_the_results": {"notes": ["The anisotropy is not settled, since the spins' response to spin–orbit coupling comes out unstable. An unstable response may be the method's fault, or the calculated collinear order may be no minimum.", "The remaining notes are on the crystal's structure and ground state.", "One compound that might be among its lowest competing phases, Nb₃Cr₈Si₈ (from the Materials Project, space group Pnma, with 76 atoms in its primitive cell), went uncalculated, so the energy above the hull may be too low.", "In its magnetic order, a distortion strains the crystal by up to 0.2% and shifts atoms by up to 0.04 Å, which is averaged out in the structure that is given."]}, "run_times": {"this_calculation": ["r²SCAN single point with force-theorem magnetic anisotropy, stopped by an error, 3 runs (22 atoms, 144 k-points, spin-polarised): 7.7 to 12 min each on 16 vCPUs, summing to 29 min."]}}